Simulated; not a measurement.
{"series": "Cr through monolayer h-BN with a single B vacancy, under biaxial tension", "what_changes": "the strain", "about": "These values are gathered from the members' own records, and the series may have further members that aren't given here. A pair of members is compared in the methods that have both. The methods disagree on it if two put it in opposite orders, each by more than any stated margin, and it's otherwise too close to tell if one is within that margin. Signs are counted likewise. A percentage is null where the mean size is within the margin. Agreement between methods doesn't show that they're right.", "quantities": [{"quantity": "the barrier for one neutral atom to pass through, from where it lands on the upper face (0 where it falls into the opening; a low one can hide a deep trap, as it leaves out the energy to get away), in eV", "methods_and_checks": ["Plane-wave PAW DFT in our DFT code, on a neutral, free-standing sheet. r²SCAN+rVV10 (in TaS₂ and NbS₂, rev-vdW-DF2) relaxed the minima and paths, which the learned potential PET-MAD-S 1.6 proposed, and the other functionals are single points at its structures. The barriers are unchecked, as we found no measured one for a metal's passage through a known opening. Against related measurements, mostly on supported sheets or bulk crystals, r²SCAN+rVV10 missed two of our marks. Taking a top under the free atom's energy plus 0.3 eV as passable, it gave 4 of 5 reported outcomes (3 of them inferred with DFT's help), but not the only one that was blocked, Au at bilayer silica. For K on graphene it gave a binding 46% (0.46 eV) stronger, and a height just over 7% lower, than those on graphite, against marks of 25% and 7%. It met our marks on 6 bond lengths in graphene's holes (1.2% off on average; 4 are EXAFS fits of N-doped carbon powders) and on adatoms' sites and magnetism (5 of 6 right, but not Co's site). The search can miss a lower path or minimum. A second one, with other random starts and twice the effort, moved 5 of 58 random cases' barriers by over 0.1 eV: one down by 0.4 eV (53%), and four up by 8 to 14%. Another learned potential led DFT to a barrier over 0.1 eV lower in 2 of 27 (by 4 to 5%), and to such a deeper minimum in 1 of 28 (by 7% of its binding). Cells about twice as large moved 10 barriers by 0.05 eV on average (1.5% of their mean, but 45% of the smallest), and their binding energies by up to 7%, though the cases that depend most on the k-mesh weren't among them. In 4 cases VASP, on the same structures, differed by up to 0.02 eV in the barrier (at most 8%) and up to 0.13 eV in the binding energy (29% of that one)."], "members": [{"member": "0%", "note": "In r²SCAN+rVV10 the opening holds the atom 8.9 eV more tightly than the perfect sheet does, so getting away costs more than passing.", "r²SCAN+rVV10": 1.65, "HSE06+rVV10": 1.57, "rev-vdW-DF2": 1.43, "RPBE": 1.45}, {"member": "2%", "note": "In r²SCAN+rVV10 the opening holds the atom 8.9 eV more tightly than the perfect sheet does, so getting away costs more than passing.", "r²SCAN+rVV10": 1.27, "HSE06+rVV10": 1.12, "rev-vdW-DF2": 1.1, "RPBE": 1.25}, {"member": "4%", "note": "In r²SCAN+rVV10 the opening holds the atom 9.0 eV more tightly than the perfect sheet does, so getting away costs more than passing.", "r²SCAN+rVV10": 0.78, "HSE06+rVV10": 0.64, "rev-vdW-DF2": 0.61, "RPBE": 0.73}, {"member": "6%", "note": "In r²SCAN+rVV10 the opening holds the atom 9.0 eV more tightly than the perfect sheet does, so getting away costs more than passing.", "r²SCAN+rVV10": 0.47, "HSE06+rVV10": 0.34, "rev-vdW-DF2": 0.3, "RPBE": 0.39}], "agreement": {"margin": 0.1, "all methods": {"on_each_member's_sign": {"agree": 4, "disagree": 0}, "on_each_pair's_order": {"agree": 6, "disagree": 0}}, "HSE06+rVV10 against r²SCAN+rVV10": {"on_each_member's_sign": {"agree": 4, "disagree": 0}, "on_each_pair's_order": {"agree": 6, "disagree": 0}, "mean_difference": -0.125, "mean_absolute_difference_as_percent_of_the_mean_size": 12.0, "mean_absolute_difference_in_changes_between_members_as_percent_of_their_mean_size": 5.5}, "rev-vdW-DF2 against r²SCAN+rVV10": {"on_each_member's_sign": {"agree": 4, "disagree": 0}, "on_each_pair's_order": {"agree": 6, "disagree": 0}, "mean_difference": -0.182, "mean_absolute_difference_as_percent_of_the_mean_size": 17.5, "mean_absolute_difference_in_changes_between_members_as_percent_of_their_mean_size": 3.7}, "RPBE against r²SCAN+rVV10": {"on_each_member's_sign": {"agree": 4, "disagree": 0}, "on_each_pair's_order": {"agree": 6, "disagree": 0}, "mean_difference": -0.0875, "mean_absolute_difference_as_percent_of_the_mean_size": 8.4, "mean_absolute_difference_in_changes_between_members_as_percent_of_their_mean_size": 14.1}}}, {"quantity": "the atom's binding energy in the deepest minimum that was found at the opening with the sheet's atoms in their places, from the free atom (positive where it binds), in eV", "methods_and_checks": ["Plane-wave PAW DFT in our DFT code, on a neutral, free-standing sheet. r²SCAN+rVV10 (in TaS₂ and NbS₂, rev-vdW-DF2) relaxed the minima and paths, which the learned potential PET-MAD-S 1.6 proposed, and the other functionals are single points at its structures. The barriers are unchecked, as we found no measured one for a metal's passage through a known opening. Against related measurements, mostly on supported sheets or bulk crystals, r²SCAN+rVV10 missed two of our marks. Taking a top under the free atom's energy plus 0.3 eV as passable, it gave 4 of 5 reported outcomes (3 of them inferred with DFT's help), but not the only one that was blocked, Au at bilayer silica. For K on graphene it gave a binding 46% (0.46 eV) stronger, and a height just over 7% lower, than those on graphite, against marks of 25% and 7%. It met our marks on 6 bond lengths in graphene's holes (1.2% off on average; 4 are EXAFS fits of N-doped carbon powders) and on adatoms' sites and magnetism (5 of 6 right, but not Co's site). The search can miss a lower path or minimum. A second one, with other random starts and twice the effort, moved 5 of 58 random cases' barriers by over 0.1 eV: one down by 0.4 eV (53%), and four up by 8 to 14%. Another learned potential led DFT to a barrier over 0.1 eV lower in 2 of 27 (by 4 to 5%), and to such a deeper minimum in 1 of 28 (by 7% of its binding). Cells about twice as large moved 10 barriers by 0.05 eV on average (1.5% of their mean, but 45% of the smallest), and their binding energies by up to 7%, though the cases that depend most on the k-mesh weren't among them. In 4 cases VASP, on the same structures, differed by up to 0.02 eV in the barrier (at most 8%) and up to 0.13 eV in the binding energy (29% of that one)."], "members": [{"member": "0%", "r²SCAN+rVV10": 9.15, "HSE06+rVV10": 9.04, "rev-vdW-DF2": 9.37, "RPBE": 8.67}, {"member": "2%", "r²SCAN+rVV10": 9.2, "HSE06+rVV10": 9.09, "rev-vdW-DF2": 9.46, "RPBE": 8.62}, {"member": "4%", "r²SCAN+rVV10": 9.31, "HSE06+rVV10": 9.17, "rev-vdW-DF2": 9.61, "RPBE": 8.75}, {"member": "6%", "r²SCAN+rVV10": 9.34, "HSE06+rVV10": 9.18, "rev-vdW-DF2": 9.68, "RPBE": 8.83}], "agreement": {"margin": 0.1, "all methods": {"on_each_member's_sign": {"agree": 4, "disagree": 0}, "on_each_pair's_order": {"agree": 1, "disagree": 0, "too_close_to_tell": 5}}, "HSE06+rVV10 against r²SCAN+rVV10": {"on_each_member's_sign": {"agree": 4, "disagree": 0}, "on_each_pair's_order": {"agree": 2, "disagree": 0, "too_close_to_tell": 4}, "mean_difference": -0.13, "mean_absolute_difference_as_percent_of_the_mean_size": 1.4, "mean_absolute_difference_in_changes_between_members_as_percent_of_their_mean_size": 26.5}, "rev-vdW-DF2 against r²SCAN+rVV10": {"on_each_member's_sign": {"agree": 4, "disagree": 0}, "on_each_pair's_order": {"agree": 4, "disagree": 0, "too_close_to_tell": 2}, "mean_difference": 0.28, "mean_absolute_difference_as_percent_of_the_mean_size": 3.0, "mean_absolute_difference_in_changes_between_members_as_percent_of_their_mean_size": 58.8}, "RPBE against r²SCAN+rVV10": {"on_each_member's_sign": {"agree": 4, "disagree": 0}, "on_each_pair's_order": {"agree": 3, "disagree": 0, "too_close_to_tell": 3}, "mean_difference": -0.533, "mean_absolute_difference_as_percent_of_the_mean_size": 5.8, "mean_absolute_difference_in_changes_between_members_as_percent_of_their_mean_size": 51.5}}}]}